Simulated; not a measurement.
{"formula": "CoBe5", "space_group": "F-43m", "property": "surface energy and work function", "of": {"face": "(1 0 0)", "termination": "half a plane of Be, with 2 Be at 0.72 Å beneath it as cut"}, "method": {"name": "r²SCAN on a slab", "program": "dft", "known_error": "In our r²SCAN tests on four faces of Fe and Ni, work functions were 0.25 to 1.0 eV too low, and Fe's mean surface energy matched measurement; other magnets' are untested."}, "notes": ["The slab was started in the crystal's magnetic order, and no other was tried at the face.", "The surface stress is rough: in our test on one face of a metal, it went from 0.8 to 1.9 N/m with the mesh and the thickness.", "The cut leaves half of one plane on each side, and a face that ends in a whole plane can have very different values.", "The cut breaks 60.2 Be–Be (2.03 to 2.39 Å) and 36.1 Co–Be (2.39 to 2.50 Å) bonds per nm², for the two new faces together.", "The slab is bare and stoichiometric. A learned potential (PET-OMat) chose its cut and starting positions, from which r²SCAN relaxed it. A reconstruction may have been missed, and no other thickness was tried.", "The remaining notes are on the crystal's structure and ground state.", "r²SCAN puts the magnetic metals Cr, Fe and Co too low in energy beside many of their compounds, so one that has been made can seem unstable, most of all where that element is among its competing phases."], "caution": "Some of these results are doubtful; see the notes after them.", "values": {"surface_energy_J_per_m2": 2.66, "work_function_eV": 4.89, "tensile_surface_stress_averaged_over_directions_N_per_m": -0.4, "outer_atoms_move_out_from_slab_middle_A": {"Be": -0.45}}, "structure": {"cell": {"a": 5.763}, "sites": [["Co", "4a", 0, 0, 0], ["Be", "4c", 0.25, 0.25, 0.25], ["Be", "16e", 0.6257, 0.6257, 0.6257]], "relaxed_in": "r²SCAN", "starting_structure": "a calculated one from the Materials Project", "slab": {"atoms": 48, "thickness_A": 11.5, "surface_cell": {"a": 5.76, "b": 5.76, "gamma": 90.0}}}, "ground_state": {"method": "r²SCAN", "program": "dft", "energy_above_hull_meV_per_atom": 10, "magnetic_order": "ferromagnetic", "kind_of_order_is_decided_in_this_method": false}, "notes_on_the_results": {"notes": ["Those differ slightly, which adds to the error of any difference between the runs, and can by itself fail a check.", "Another cut of this face gives 2.62 J/m², as the mean of its two sides.", "The remaining notes are on the crystal's structure and ground state.", "The magnetic order is undecided, since the lowest states are too close to rank with confidence. DFT often gives a metal weak moments that the real one lacks, so this one's may not be real."]}, "run_times": {"this_property": ["The learned potential PET-OMat, first guess at the structure, which DFT may not use (6 atoms): 7 s on 4 vCPUs (AMD EPYC).", "The learned potential PET-OMat, screening and relaxations of candidate slabs, 3 runs (at most 96 atoms): from 64 s (1 face) to 3.7 min (7 faces) on 16 vCPUs (AMD EPYC), summing to 6.0 min.", "r²SCAN relaxation in a fixed cell, 5 runs (spin-polarised, cell with vacuum): from 28 s (24 atoms, 81 k-points, 5 steps) to 57 s (48 atoms, 45 k-points, 5 steps) on 16 vCPUs (AMD EPYC), summing to 3.2 min.", "r²SCAN single point, 8 runs (spin-polarised): from 20 s (24 atoms, 196 k-points, cell with vacuum) to 76 s (48 atoms, 98 k-points, cell with vacuum) on 16 vCPUs (AMD EPYC), summing to 7.0 min.", "r²SCAN single point, 3 runs (6 atoms, spin-polarised): from 80 s (3,920 k-points) to 2.8 min (4,480 k-points) on 4 vCPUs (Intel Xeon), summing to 5.6 min.", "r²SCAN relaxation in a fixed cell (30 atoms, 63 k-points, spin-polarised, cell with vacuum, 5 steps): 4.0 min on 16 vCPUs (AMD EPYC).", "Together these used 5.7 vCPU-hours.", "These runs were for 6 cuts of its faces together."]}}